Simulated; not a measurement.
{"series": "A molecule parts over two of the surface's atoms (the proton's relay: H₂O; the surface: AlN(0001), with OH on three in four of the top Al atoms and H₂O on the rest; the atoms to which its halves are drawn: Al and OH)", "what_changes": "the etchant", "about": "These values are gathered from the members' own records, and the series may have further members that aren't given here. A pair of members is compared in the methods that have both. The methods disagree on it if two put it in opposite orders, each by more than any stated margin, and it's otherwise too close to tell if one is within that margin. Signs are counted likewise. A percentage is null where the mean size is within the margin. Agreement between methods doesn't show that they're right.", "quantities": [{"quantity": "the adsorption energy, in eV", "methods_and_checks": ["Plane-wave PAW DFT on slabs in VASP 6.6.1, with no zero-point terms. A learned potential proposed the structures, r²SCAN+rVV10 converged them, and any other method is a single point on those. This sort of step hasn't been checked against measurements. Where 17 saddles from the same search were set against experiments, mostly for small molecules on silicon and metals, r²SCAN+rVV10's energy from the gas was off by 0.38 eV on average (70% of their mean size), and too low in 16. These checks, and any counts of repeated searches, are from calculations in our DFT code, another code. The quickest 26 of 28 steps that were searched afresh in both codes had the same sort of outcome, though in one a search found only a part of the path. Their r²SCAN+rVV10 barriers and other energies differed by a mean 0.018 eV (under 2%), and by at most 0.05 eV but for two reaction energies (0.13 and 0.28 eV), whose searches probably found different products. The other 2 weren't compared. RPBE has no dispersion term, so can put a state that dispersion binds, as it does a large adsorbed molecule, far too high. The methods' agreement is therefore also counted without it."], "members": [{"member": "HCl", "note": "Its own record lists a doubt. Its path starts with one bond already parted, for which no saddle was located.", "r²SCAN+rVV10": -1.07, "HSE06-D3(BJ)": -0.98, "rev-vdW-DF2": -0.96, "RPBE": -0.22}, {"member": "HF", "note": "Its own record lists a doubt.", "r²SCAN+rVV10": -1.15, "HSE06-D3(BJ)": -1.03, "rev-vdW-DF2": -1.04, "RPBE": -0.43}], "agreement": {"margin": 0.03, "all methods but RPBE": {"on_each_member's_sign": {"agree": 2, "disagree": 0}, "on_each_pair's_order": {"agree": 1, "disagree": 0}}, "all methods": {"on_each_member's_sign": {"agree": 2, "disagree": 0}, "on_each_pair's_order": {"agree": 1, "disagree": 0}}, "HSE06-D3(BJ) against r²SCAN+rVV10": {"on_each_member's_sign": {"agree": 2, "disagree": 0}, "on_each_pair's_order": {"agree": 1, "disagree": 0}, "mean_difference": 0.105, "mean_absolute_difference_as_percent_of_the_mean_size": 9.5, "mean_absolute_difference_in_changes_between_members_as_percent_of_their_mean_size": 37.5}, "rev-vdW-DF2 against r²SCAN+rVV10": {"on_each_member's_sign": {"agree": 2, "disagree": 0}, "on_each_pair's_order": {"agree": 1, "disagree": 0}, "mean_difference": 0.11, "mean_absolute_difference_as_percent_of_the_mean_size": 9.9, "mean_absolute_difference_in_changes_between_members_as_percent_of_their_mean_size": 0.0}, "RPBE against r²SCAN+rVV10": {"on_each_member's_sign": {"agree": 2, "disagree": 0}, "on_each_pair's_order": {"agree": 1, "disagree": 0}, "mean_difference": 0.785, "mean_absolute_difference_as_percent_of_the_mean_size": 70.7, "mean_absolute_difference_in_changes_between_members_as_percent_of_their_mean_size": 162.5}}}, {"quantity": "the reaction energy, in eV", "methods_and_checks": ["Plane-wave PAW DFT on slabs in VASP 6.6.1, with no zero-point terms. A learned potential proposed the structures, r²SCAN+rVV10 converged them, and any other method is a single point on those. This sort of step hasn't been checked against measurements. Where 17 saddles from the same search were set against experiments, mostly for small molecules on silicon and metals, r²SCAN+rVV10's energy from the gas was off by 0.38 eV on average (70% of their mean size), and too low in 16. These checks, and any counts of repeated searches, are from calculations in our DFT code, another code. The quickest 26 of 28 steps that were searched afresh in both codes had the same sort of outcome, though in one a search found only a part of the path. Their r²SCAN+rVV10 barriers and other energies differed by a mean 0.018 eV (under 2%), and by at most 0.05 eV but for two reaction energies (0.13 and 0.28 eV), whose searches probably found different products. The other 2 weren't compared. RPBE has no dispersion term, so can put a state that dispersion binds, as it does a large adsorbed molecule, far too high. The methods' agreement is therefore also counted without it."]}]}